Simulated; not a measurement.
{"reaction": "Zn(EtCp)2 → Zn(EtCp) + EtCp", "what": "Loss of EtCp from bis(ethylcyclopentadienyl)zinc as a radical, in the gas", "ligands": {"EtCp": "ethylcyclopentadienyl"}, "about": "Each species is calculated as one uncharged molecule in vacuum, in its lowest form found, whatever its form in a real solid, liquid or vapour. Molecules are chosen to fill series, and some have never been made.", "series": ["Loss of EtCp from M(EtCp)2 as a radical, in the gas", "Loss of X from ZnX2 as a radical, in the gas"], "method": {"program": "The DFT code, in Gaussian basis sets, with all electrons and scalar relativity (X2C).", "structures": "Shapes, conformers and spins were searched with the learned potential OrbMol-v2. The lowest few of each spin were then relaxed in PBE0-D3(BJ), which also gave the harmonic vibrations. That used x2c-TZVPPall on C and H, and the energies' basis on other atoms.", "energies": "Single points on those structures, each with a search for lower electronic states, in x2c-TZVPPall (quadruple zeta from K on) with added diffuse functions, and with no counterpoise correction. Open shells are unrestricted, and so is a singlet where that lowers it. Each species has the spin that is lowest in ωB97M-V, which is the main method. ωB97M(2) is a double hybrid.", "CCSD(T)": "On restricted Hartree–Fock orbitals, in x2c-TZVPPall, plus MP2's change on going to x2c-QZVPPall with added diffuse functions. Hf to Hg instead have cc-pwCVTZ-PP and cc-pwCVQZ-PP, with core potentials. The valence is correlated, with any shells just under it, and the rest is frozen. It isn't extrapolated to a complete basis.", "thermal_terms": "An ideal gas at 1 bar, of rigid rotors with PBE0-D3(BJ)'s unscaled harmonic vibrations. The entropy of modes under about 100 cm⁻¹ is damped by Grimme's formula. Only one conformer counts, so entropies and free energies of floppy molecules are rough. All the methods share these terms, and the spin–orbit shift.", "charges_and_bond_orders": "Intrinsic charges and spin populations come from the DFT code's own form of intrinsic atomic orbitals, and bond orders are Wiberg–Mayer indices in similar orbitals.", "spin_orbit_coupling": "Only degenerate radicals' first-order lowering is counted, from their PBE0 orbitals, or for a free atom from the DFT code's built-in PBE atom."}, "check_against_measurements": "This reaction counts as unchecked, as the check had too few cases like it. On 36 measured main-group bond enthalpies (nearly all to H, halogens or alkyls, and none of them to Ga or In), ωB97M-V is off by a mean of 10 kJ/mol (3.1%), and passes the marks that were set beforehand.", "check_of_the_search": "Of 139 random reactions that were searched again, with 2.5 times the effort and other random starts, 0 of 263 species and 2 of 32 saddles came out over 4 kJ/mol lower. The largest fall in a barrier was 41 kJ/mol (13%). The reaction enthalpies moved by a mean of 0.1 kJ/mol (0.04%). That leaves out 1 whose repeat hadn't ended.", "products_less_reactants": {"enthalpy_at_298_K_kJ_per_mol": {"ωB97M-V": 245.1, "PBE0-D3(BJ)": 237.9, "r²SCAN-D4": 229.4, "ωB97M(2)": 251.6, "CCSD(T)": 263.2}, "agreement": "The 5 values agree on its sign. They span 34 kJ/mol, or 14% of ωB97M-V's.", "its_parts_kJ_per_mol": {"ωB97M-V electronic energy": 255.4, "spin–orbit shift": 0.0, "PBE0-D3(BJ) zero-point energy": -10.3, "heating to 298 K": -0.1}, "PBE0-D3(BJ)_entropy_at_298_K_J_per_mol_K": 199, "ωB97M-V_Gibbs_energy_at_1_bar_kJ_per_mol": {"298 K": 186, "500 K": 142, "700 K": 98}, "D3(BJ)_dispersion's_part_of_PBE0's_value_kJ_per_mol": 24.1}, "the_broken_bond_in_PBE0-D3(BJ)": {"ligand": "EtCp", "binds": "by 1 of its 5 possible donor atoms", "distances_Å": {"Zn–C": [1.977, 2.601, 2.72, 3.337, 3.39]}, "sum_of_those_bonds'_orders": 0.67, "relaxed_force_constant_N_per_m": 185, "ligand's_intrinsic_charge_e": -0.6, "ligand's_Bader_charge_e": -0.45, "electronic_energy_to_part_the_unrelaxed_fragments_kJ_per_mol": 299, "their_relaxation_afterwards_kJ_per_mol": {"the rest": -2, "the ligand": -48}}, "ceilings_on_the_rate": {"method": "A rough ceiling, as no path was searched: the equilibrium constant, times the rate at which the two products would rejoin if every collision of hard spheres 5 Å across did so, and at most kT/h. A barrier to rejoining, a change of spin or the need to line up makes the real rate lower, perhaps by powers of ten. It's the forward rate alone, in the high-pressure limit, so a small molecule at a reactor's pressure can be far slower, and a surface far faster. The rates aren't checked against measurements, and an error of 10 kJ/mol changes one 8-fold at 300 °C. The methods share their entropies, whose error can be tenfold too, and isn't in the spread.", "200 °C": {"log10_of_the_rate_per_s": {"ωB97M-V": -6.6, "PBE0-D3(BJ)": -5.8, "r²SCAN-D4": -4.9, "ωB97M(2)": -7.3, "CCSD(T)": -8.6}, "spread_across_methods_in_powers_of_ten": 3.7, "in_ωB97M-V": {"set_by": "the products' parting", "ΔH_kJ_per_mol": 244, "log10_of_the_prefactor_of_exp(−ΔH/RT)_per_s": 20.3}}, "300 °C": {"log10_of_the_rate_per_s": {"ωB97M-V": -1.8, "PBE0-D3(BJ)": -1.2, "r²SCAN-D4": -0.4, "ωB97M(2)": -2.4, "CCSD(T)": -3.5}, "spread_across_methods_in_powers_of_ten": 3.1, "in_ωB97M-V": {"set_by": "the products' parting", "ΔH_kJ_per_mol": 243, "log10_of_the_prefactor_of_exp(−ΔH/RT)_per_s": 20.3}}, "400 °C": {"log10_of_the_rate_per_s": {"ωB97M-V": 1.5, "PBE0-D3(BJ)": 2.1, "r²SCAN-D4": 2.8, "ωB97M(2)": 1.0, "CCSD(T)": 0.1}, "spread_across_methods_in_powers_of_ten": 2.6, "in_ωB97M-V": {"set_by": "the products' parting", "ΔH_kJ_per_mol": 241, "log10_of_the_prefactor_of_exp(−ΔH/RT)_per_s": 20.3}}}, "species": [{"species": "Zn(EtCp)2", "name": "bis(ethylcyclopentadienyl)zinc", "formula": "C14H18Zn", "spin": "singlet", "starts_relaxed": {"by the learned potential": 56, "by DFT, until clearly higher": 4}, "in_PBE0-D3(BJ)": {"bonds_to_the_centre": [{"ligand": "EtCp", "count": 1, "binds": "by 1 of its 5 possible donor atoms", "distances_Å": {"Zn–C": [1.977, 2.601, 2.72, 3.337, 3.39]}, "sum_of_those_bonds'_orders": 0.67, "relaxed_force_constant_N_per_m": 185, "ligand's_intrinsic_charge_e": -0.6}, {"ligand": "EtCp", "count": 1, "binds": "by 5 of its 5 possible donor atoms", "distances_Å": {"Zn–C": [2.194, 2.231, 2.236, 2.268, 2.279]}, "sum_of_those_bonds'_orders": 0.45, "ligand's_intrinsic_charge_e": -0.85}], "angles_degrees": {"EtCp–Zn–EtCp": [174]}, "centre's_charge_e": {"intrinsic": 1.45, "Bader": 0.95}, "dipole_moment_D": 1.39, "highest_filled_level_eV": -5.68, "orbital_gap_eV": 5.25, "zero_point_energy_kJ_per_mol": 732.4, "entropy_at_298_K_J_per_mol_K": 536, "strongest_harmonic_infrared_bands_[cm⁻¹,km/mol]": [[746, 87], [793, 119], [855, 94], [867, 49], [3117, 99]], "atoms_Å": "Zn 0.000 0.000 0.000; C 1.380 -0.210 1.400; C 2.360 0.829 1.068; C 2.304 2.252 1.519; C 1.001 2.977 1.207; C 3.364 0.235 0.352; C 3.116 -1.171 0.244; C 1.954 -1.465 0.897; H 0.859 -0.185 2.356; H 3.140 2.791 1.065; H 2.473 2.290 2.602; H 1.030 4.008 1.566; H 0.149 2.487 1.684; H 0.814 2.999 0.132; H 4.216 0.754 -0.068; H 3.739 -1.876 -0.288; H 1.506 -2.440 1.022; C -1.368 -1.183 -1.369; C -0.544 -0.321 -2.139; C 0.426 -0.740 -3.198; C 1.723 0.053 -3.196; C -0.858 1.013 -1.747; C -1.873 0.963 -0.752; C -2.184 -0.397 -0.517; H -1.361 -2.262 -1.425; H 0.644 -1.803 -3.070; H -0.058 -0.646 -4.177; H 2.241 -0.050 -2.239; H 1.541 1.116 -3.363; H 2.393 -0.293 -3.985; H -0.421 1.910 -2.157; H -2.322 1.815 -0.264; H -2.909 -0.769 0.190"}}, {"species": "Zn(EtCp)", "name": "(ethylcyclopentadienyl)zinc", "formula": "C7H9Zn", "spin": "doublet", "⟨S²⟩_in_ωB97M-V": 0.751, "starts_relaxed": {"by the learned potential": 32, "by DFT, until clearly higher": 2}, "in_PBE0-D3(BJ)": {"bonds_to_the_centre": [{"ligand": "EtCp", "count": 1, "binds": "by 5 of its 5 possible donor atoms", "distances_Å": {"Zn–C": [2.282, 2.285, 2.285, 2.288, 2.3]}, "sum_of_those_bonds'_orders": 0.45, "ligand's_intrinsic_charge_e": -0.91}], "centre's_charge_e": {"intrinsic": 0.91, "Bader": 0.51}, "centre's_intrinsic_spin_population": 0.89, "dipole_moment_D": 0.43, "highest_filled_level_eV": -5.7, "orbital_gap_eV": 3.06, "zero_point_energy_kJ_per_mol": 365.3, "entropy_at_298_K_J_per_mol_K": 390, "strongest_harmonic_infrared_bands_[cm⁻¹,km/mol]": [[788, 103], [848, 46], [3030, 25], [3046, 22], [3122, 68]], "atoms_Å": "Zn 0.000 0.000 0.000; C 1.763 -0.673 1.283; C 1.866 -1.343 0.033; C 3.006 -1.272 -0.933; C 3.545 0.130 -1.169; C 0.718 -2.167 -0.093; C -0.079 -2.020 1.071; C 0.568 -1.095 1.923; H 2.483 0.020 1.690; H 2.688 -1.710 -1.883; H 3.817 -1.911 -0.566; H 3.898 0.583 -0.240; H 2.770 0.781 -1.580; H 4.383 0.116 -1.868; H 0.505 -2.815 -0.931; H -1.013 -2.523 1.271; H 0.219 -0.768 2.890"}}, {"species": "EtCp", "name": "ethylcyclopentadienyl radical", "formula": "C7H9", "smiles": "CCC1=CC=C[CH]1", "spin": "doublet", "⟨S²⟩_in_ωB97M-V": 0.765}], "run_times": ["search over shapes, conformers and spins, with the learned potential OrbMol-v2, 3 runs (16 to 33 atoms): 31 to 325 s each on 4 vCPUs (AMD EPYC).", "PBE0-D3(BJ) relaxations and vibrations, in the DFT code (33 atoms): 780 s on 16 vCPUs (AMD EPYC).", "single points in four functionals, with PBE0's charges and bond orders, in the DFT code (33 atoms): 263 s on 16 vCPUs (AMD EPYC).", "PBE0-D3(BJ) relaxations and vibrations, in the DFT code, 2 runs (16 to 17 atoms): 40 to 278 s each on 8 vCPUs (AMD EPYC).", "single points in four functionals, with PBE0's charges and bond orders, in the DFT code, 2 runs (16 to 17 atoms): 56 to 102 s each on 8 vCPUs (AMD EPYC).", "CCSD(T) in a triple-zeta basis, and MP2 in a quadruple-zeta one, in the DFT code (33 atoms): 79 s on one H200.", "CCSD(T) in a triple-zeta basis, and MP2 in a quadruple-zeta one, in the DFT code, in which at least one calculation stopped for want of memory (17 atoms): 281 s on 16 vCPUs (AMD EPYC).", "CCSD(T) in a triple-zeta basis, and MP2 in a quadruple-zeta one, in the DFT code (17 atoms): 1,261 s on 32 vCPUs (AMD EPYC).", "CCSD(T) in a triple-zeta basis, and MP2 in a quadruple-zeta one, in the DFT code (16 atoms): 399 s on 16 vCPUs (AMD EPYC).", "PBE0-D3(BJ) single points of the two unrelaxed fragments, in the DFT code (17 atoms): 14 s on 8 vCPUs (AMD EPYC)."]}